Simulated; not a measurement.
{"formula": "La4Te3S4", "space_group": "C2/m", "property": "band gap under pressure", "method": {"name": "r²SCAN+rVV10, from cells of slightly less and more volume with the shape and atoms relaxed, at 0 K", "program": "dft", "known_error": "In our tests of r²SCAN on nine mostly stiff crystals without moments, the gap's dE/d ln V was on average 1.0 eV from the measured one and its dE/dP 7 meV per GPa, though a soft crystal's error per GPa can be many times that."}, "notes": ["The slopes leave out spin–orbit coupling, which can change them.", "The remaining notes are on the crystal's structure and ground state.", "The gap in r²SCAN+rVV10 is typically 20 to 30% too narrow, by our tests."], "structure": {"cell": {"a": 7.026, "b": 14.578, "c": 7.009, "beta": 100.59}, "sites": [["La", "8j", 0.2425, 0.3416, 0.7464], ["Te", "2a", 0, 0, 0], ["Te", "4i", 0.3696, 0, 0.6298], ["S", "4g", 0, 0.2759, 0], ["S", "4h", 0, 0.2184, 0.5]], "relaxed_in": "r²SCAN+rVV10", "starting_structure": "a guess, made by putting other elements into another crystal's structure, and relaxing or resizing it with learned potentials"}, "values": {"gap_slope_with_pressure_meV_per_GPa": -34.0, "gap_slope_with_log_volume_eV": 1.65, "least_direct_gap_slope_with_log_volume_eV": 1.57, "hydrostatic_bulk_modulus_GPa": 48.7}, "ground_state": {"method": "r²SCAN+rVV10", "program": "dft", "energy_above_hull_meV_per_atom": 28, "band_gap_eV": 1.98, "band_gap_with_spin_orbit_eV": 1.91, "magnetic_order": "none"}, "notes_on_the_results": {"notes": ["With 2% less and more volume (steps of 0.02 in ln V), and the shape and atoms relaxed, the pressure changes by +1.02 and −0.93 GPa, which is a bulk modulus of 48.7 GPa. Each 1% of volume changes a by 0.32%, b by 0.35% and c by 0.34%, and the angles too.", "The r²SCAN+rVV10 gap changes by −35 meV when squeezed and by +31 meV when stretched, so dE/d ln V is 1.65 eV and dE/dP is −34.0 meV per GPa.", "The least direct gap changes by −33 meV when squeezed and by +30 meV when stretched, so its dE/d ln V is 1.57 eV and its dE/dP is −32.3 meV per GPa."]}, "run_times": {"this_property": ["r²SCAN+rVV10 relaxation in a fixed cell, 7 runs (11 atoms, 135 k-points): from 12 s (1 step) to 29 s (5 steps) on 16 vCPUs (AMD EPYC), summing to 2.6 min.", "r²SCAN+rVV10 single point with band energies, 3 runs (11 atoms, 32 k-points): from 8 s (bands at 42 k-points) to 10 s (bands at 50 k-points) on 16 vCPUs (AMD EPYC), summing to 27 s.", "Together these used 49 vCPU-minutes."]}}